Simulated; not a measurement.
{"formula": "C6H9BrN2O6P2", "space_group": "P-1", "property": "effective masses", "method": {"name": "r²SCAN+rVV10 without spin–orbit coupling or phonons, as the bare bands' conductivity masses, averaged over each edge's carriers at 300 K", "program": "The DFT code and BoltzTraP2 26.3.1"}, "notes": ["A carrier's mass is the harmonic mean over directions.", "The distance to the next band is the least at one k-point, among the states within 0.1 eV of the edge.", "Values are capped at 50 mₑ. A heavier mass is only rough, and the interpolation's noise can make it far too light.", "Coordinates of k are in the reciprocal axes of the conventional cell.", "The remaining notes are on the crystal's structure and ground state.", "In a crystal of molecules, the gap in r²SCAN+rVV10 was typically 35 to 45% narrower than by G₀W₀ in our tests."], "values": {"electron_mass_mₑ": 10, "electron_masses_by_direction_mₑ": {"along a": 3.5, "at 14° from the normal to the ac plane": "over 50", "at 4° from the normal to the ab plane": "over 50"}, "electron_density_of_states_mass_mₑ": 10, "effective_density_of_conduction_states_at_300_K_per_cm3": 8.4e+20, "conduction_bottom_at": "zone-boundary point k = (0, 0.5, 0)", "distance_to_the_next_conduction_band_eV": 0.18, "hole_mass_mₑ": 7.3, "hole_masses_by_direction_mₑ": {"at 15° from [011]": 3.1, "at 19° from the normal to the bc plane": 16, "at 9° from [11−1]": 35}, "hole_density_of_states_mass_mₑ": 8.0, "effective_density_of_valence_states_at_300_K_per_cm3": 5.7e+20, "valence_top_at": "zone-boundary point k = (−0.5, 0.5, 0.5)", "distance_to_the_next_valence_band_eV": 0.02}, "structure": {"cell": {"a": 7.154, "b": 8.606, "c": 10.332, "alpha": 102.9, "beta": 99.32, "gamma": 111.23}, "sites": [["C", "2i", 0.1469, 0.4027, 0.1972], ["C", "2i", 0.1921, 0.7121, 0.289], ["C", "2i", 0.1971, 0.7208, 0.4274], ["C", "2i", 0.2306, 0.8763, 0.5203], ["C", "2i", 0.2463, 0.0123, 0.3422], ["C", "2i", 0.2549, 0.0243, 0.4774], ["H", "2i", 0.1744, 0.594, 0.0942], ["H", "2i", 0.183, 1.013, 0.9289], ["H", "2i", 0.1759, 0.6067, 0.4609], ["H", "2i", 0.2148, 0.4105, 0.3027], ["H", "2i", 0.2163, 0.852, 0.1516], ["H", "2i", 0.2376, 0.8847, 0.6272], ["H", "2i", 0.262, 0.1169, 0.2974], ["H", "2i", 0.3266, 0.6196, 0.7795], ["H", "2i", 0.3277, 0.4353, 0.9138], ["P", "2i", 0.1317, 0.7418, 0.854], ["P", "2i", 0.2959, 0.3251, 0.0886], ["O", "2i", 0.1542, 0.9213, 0.8358], ["O", "2i", 0.2153, 0.6572, 0.7395], ["O", "2i", 0.2289, 0.7485, 0.995], ["O", "2i", 0.2194, 0.357, 0.9496], ["O", "2i", 0.2346, 0.1346, 0.0712], ["O", "2i", 0.4754, 0.5538, 0.8447], ["N", "2i", 0.1705, 0.5739, 0.1879], ["N", "2i", 0.2169, 0.8599, 0.2535], ["Br", "2i", 0.3098, 0.2394, 0.6059]], "relaxed_in": "r²SCAN+rVV10", "starting_structure": "a measured one from the Crystallography Open Database"}, "ground_state": {"method": "r²SCAN+rVV10", "program": "dft", "energy_above_hull_meV_per_atom": 213, "magnetic_order": "none"}, "notes_on_the_results": {"notes": ["Electrons, whose edge lies at the zone-boundary point k = (0, 0.5, 0): 3.52 mₑ along a, 140 at 14° from the normal to the ac plane and 2200 at 4° from the normal to the ab plane, with a harmonic mean of 10.3. Their density-of-states mass, with all bands and valleys, is 10.4 mₑ. At the edge's own wavevector, the next band lies 0.40 eV higher. Among the states within 0.1 eV of the edge, that vertical distance falls to about 0.18 eV."], "on_the_method": {"known_error": "We have no test on crystals of molecules or on bands as narrow as its electrons' and holes', whose masses depend strongly on the functional, and whose real carriers often hop as small polarons."}}, "run_times": {"this_property": ["r²SCAN+rVV10 single point with band energies, 5 runs (52 atoms, 24 k-points): from 26 s (bands at 62 k-points) to 88 s (bands at 320 k-points) on 16 vCPUs (Intel Xeon), summing to 5.0 min.", "BoltzTraP2, band interpolation and Boltzmann transport (52 atoms, 4 bands, 583 irreducible k-points): 7 s on 4 vCPUs (AMD EPYC).", "Together these used 80 vCPU-minutes."]}}